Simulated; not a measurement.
{"formula": "Mg3CoO4", "space_group": "Cmmm", "property": "altermagnetism and spin splitting", "method": {"name": "r²SCAN+U (U = 2.3 eV on Co)", "program": "dft", "known_error": "Its classing of a given order agreed with a second analysis for all 137 antiferromagnets in our tests, so it is as sure as the calculated order and structure."}, "notes": ["These values belong to the calculated collinear order, which may well not be the real one, and another order would have others.", "In the calculated order, spins are parallel out to 2.98 Å, and opposed in all of the Co–Co pairs at 5.17 Å and in 2/3 at 5.97 Å. The real crystal's pattern can be another.", "The remaining notes are on the crystal's structure and ground state.", "In our tests on oxides, the gap in r²SCAN with a U missed measured ones by 0.5 eV on average, and was about as often too wide as too narrow.", "r²SCAN+U can choose the wrong magnetic order, or give one to a crystal that really has none."], "structure": {"cell": {"a": 5.959, "b": 8.451, "c": 2.984}, "sites": [["Mg", "2a", 0, 0, 0], ["Mg", "4f", 0.25, 0.25, 0.5], ["Co", "2b", 0.5, 0, 0], ["O", "4h", 0.2455, 0, 0.5], ["O", "4i", 0, 0.2468, 0]], "relaxed_in": "r²SCAN+U (U = 2.3 eV on Co)", "starting_structure": "a calculated one from the Open Quantum Materials Database"}, "values": {"is_altermagnet": false, "largest_spin_moment_within_a_sphere_μB": 2.61}, "ground_state": {"method": "r²SCAN+U", "program": "dft", "energy_above_hull_meV_per_atom": 2, "magnetic_order": "antiferromagnetic"}, "notes_on_the_results": {"notes": ["It isn't an altermagnet, since a translation takes one spin's atoms to the other's, which makes the two spins' bands the same at every k-point. None of the orders that were searched is one."]}}